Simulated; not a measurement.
{"property": "capture of carriers at a defect's level", "host": "β-Ga₂O₃", "formula": "Ga2O3", "space_group": "C2/m", "defect": "F on a site of O next to an interstitial O", "symbol": "F_O–O_i", "level": "(+2/+1)", "lies_on": "site 1 of O's 3 kinds (3 Ga at a mean 1.91 Å in the crystal)", "series": ["Capture at the levels of F_O–O_i in β-Ga₂O₃", "Capture at the (+2/+1) level of F_O in β-Ga₂O₃, alone and with a neighbouring defect", "Capture at the (+2/+1) level of O_i in β-Ga₂O₃, alone and with a neighbouring defect"], "method": "Every value is calculated by DFT, and not measured, in our plane-wave PAW DFT code. Each is under its method's name: the screened hybrid HSE06; DD-r²SCAN, which is r²SCAN with a share of 1/ε∞ = 0.265 of unscreened exact exchange; the middle-range hybrid HISS; or plain r²SCAN, whose gap is too narrow. The cell has 170 sites, on r²SCAN's lattice, with one mean-value k-point and smooth cutoffs centred on 510 eV (HSE06 and HISS) and 570 eV (DD-r²SCAN and r²SCAN). Each charge's start came from a search of many sites, shapes and spins in r²SCAN and HSE06, on an earlier build. HSE06 relaxed those starts. To find two states that a downhill path joins, one charge's structure is then given the other charge and relaxed. Each method relaxed both states at those spins, and followed each along the line through the minima, with closed shells kept unpolarised. Lower electronic states were searched for at both minima's structures, and not at the other points. The points take a looser SCF tolerance than the default, which moved a test's energy by under 0.2 meV. Where the carrier leaves its orbital on the defect, the difference of the two curves is extended as a straight line. Levels have Kumagai and Oba's correction (Phys. Rev. B 89, 195205), and count from that method's own band edges. The ions beyond the cell are added, as a second vibration that a point charge displaces, to the relaxation energies, Huang–Rhys factors, light, barriers and cross-sections. Cross-sections follow Alkauskas, Yan and Van de Walle (Phys. Rev. B 90, 075202), on each method's anharmonic curves. All take HSE06's electron–phonon coupling with the bands within 26 meV of the edge, uncorrected for the cell's charge, and a point charge's Sommerfeld factor at HSE06's harmonic mean mass. That analysis is by our own code. There is no spin–orbit coupling, dispersion term, vibrational entropy or narrowing of the gap by vibrations.", "lab_check": {"result": "This kind missed most of the marks that were set before it was compared with measurements. Only its levels passed. The figures are HSE06's, mostly for Si, Ge and GaN, and no gate oxide or silicon nitride was checked.", "levels": "Passed in HSE06 and DD-r²SCAN, and missed in the other two. 55 of 57 were found, and missed by 0.13 eV on average (10% of the gap), and by up to 0.67. DD-r²SCAN's missed by 0.13, HISS's by 0.18 and r²SCAN's by 0.28. Differences within a host missed by 0.14 eV, which is 90% of their mean size, though those over 0.2 eV had the right sign in 93% of pairs. The only three in oxides (Ga₂O₃ and ZnO) were all about 0.4 eV too shallow (34 to 71% of their depth). HSE06's gaps of GaN and AlN are 8% too narrow, and the other hybrids' 5 to 16% too wide. Oxides' gaps may be further off.", "relaxation_energies": "Missed. 20 were too large by 0.17 eV on average (53% of the measured mean), as an offset and not a factor, and the other hybrids' were larger still. In GaN about 0.07 eV of that comes from how the measured ones are defined. Changes within a host were good to 28%, and those over 0.1 eV had the right sign in 96% of pairs. Ten phonon energies were 37% too low, largely as they leave out the ions beyond the cell.", "light": "Missed. All 16 energies were too low, by 0.45 eV on average (17%; DD-r²SCAN's missed by 12% and HISS's by 11%) and by up to 1.3 in ZnO, though changes over 0.2 eV within a host all had the right sign. Ten widths in GaN were within 11% on average, but their order was unreliable.", "cross_sections": "Missed badly. 30 of 44 got a value. The 16 that release under three times their relaxation energy were off by a median factor of 10, and by up to 10⁵. The other 14 were off by a median factor of about 6,000, and by up to 10¹⁰ or more, nearly all too low, as were all 7 at attractive centres.", "barriers": "Missed. The cross-sections' own had a value for only 11, which missed by 0.02 eV on average, or as much as their size. Of the 16 classical barriers on the curves, 8 were under 0.1 eV, and the rest were 0.12 to 2.3 eV. So a high barrier or a small cross-section here doesn't show that the real capture is slow."}, "known_error": "A random sample, of 69 levels of 25 defects, was repeated in HSE06 in a cell about twice as large, at one k-point. In gaps over 2 eV the levels moved by 0.3% of the gap on average, the relaxation energies by 1.5% of their mean and the barriers by 5% of theirs. In narrower gaps those were 1.3%, 7% and 27%, the last mostly in a few cases. Cross-sections typically moved under twofold, but at worst by over 10⁵ (in Ge). By the later, fuller set of those repeats, about one in nine distances between the minima, and one in seven Huang–Rhys factors, moved by 10% or more. Searching 26 crossings in all coordinates changed their barriers by about 20% of their mean, and lowered 5 by over 0.1 eV. In a small cell, VASP's HSE06 repeated 172 sums of the two relaxation energies to 0.3% of their mean in the wider gaps, and to 0.5% in the narrower. In one more it ended in another electronic state, and was 55% higher. A barrier that rests on an extended curve is rough. Searching 61 defects again, with three times the random moves, found a lower state at 7 of their 183 stable charges (4%).", "definitions": "Q is the mass-weighted distance along the straight line from the higher charge's minimum (x = 0) to the lower's (x = 1). A charge's relaxation energy is its energy at the other's structure above its own minimum. Its phonon energy is from the cell's curvature along Q about that minimum, and its Huang–Rhys factor counts the phonons in its relaxation. A barrier on the curves is the least classical energy at which the two states meet, with the carrier at its band's edge. Tunnelling or a crossing off the line can make a real activation energy far lower, and a repulsive centre's field adds to it. Marcus's is (released − λ)²/4λ, for the mean relaxation energy λ, where the two are within twofold. A capture is inverted if it releases more than the final charge's relaxation energy. Light's energies are vertical ones, between the level and that band's edge. They're given where they lie in the gap and both charges keep the carrier on the defect, and don't show that it glows. A width is at half height, for a Gaussian. It takes one vibration along the line for all those in the cell, and so is narrower than they would give wherever soft and stiff ones both take part. A cross-section is for direct capture by many phonons alone, into one final structure, and is the coefficient over √(3kT/m), with the density-of-states mass. It leaves out capture through excited or hydrogen-like states, other vibrations, Auger capture and light, so a real one can be far larger. The carrier is taken to be in its band, though many oxides trap holes by themselves. A host's atom between the sites, with an empty site beside it, has sometimes just swung aside by about 1 Å, with its bonds whole. A small v is a vacancy.", "notes_with_values_in_HSE06_unless_they_name_another_method": ["In this host HSE06 traps a hole with no defect, about 0.24 eV from its band's edge. So a defect binds one only by as much as its level is deeper than that.", "Some of these results are doubtful; see the notes after them."], "band_gap_eV": {"HSE06": 4.21, "DD-r²SCAN": 5.54, "HISS": 5.39, "r²SCAN": 3.02}, "level_above_valence_band_eV": {"HSE06": 1.11, "DD-r²SCAN": 1.76, "HISS": 1.64, "r²SCAN": 0.29}, "distance_between_the_minima_u½Å": {"HSE06": 3.29, "DD-r²SCAN": 3.25, "HISS": 3.27, "r²SCAN": 3.12}, "longest_move_of_an_atom_Å": {"HSE06": 0.35, "DD-r²SCAN": 0.34, "HISS": 0.35, "r²SCAN": 0.34}, "part_of_each_relaxation_energy_from_ions_beyond_the_cell_eV": 0.3, "states": [{"charge": 2, "net_spin_μB": 1, "structure_in_HSE06": "One F lies on a 3-fold site of O, with 3 Ga at 1.91 to 2.39 Å and 1 O at 2.38 Å. One O lies 0.90 Å from a 3-fold site of O, with 1 O at 1.30 Å and 1 Ga at 1.97 Å. Those two atoms are 2.38 Å apart. Of the host's other atoms, these have drawn apart: Ga–O from 1.94 to 2.78 Å.", "relaxation_is_a_rough_one_from_an_extended_curve_in": "r²SCAN", "relaxation_energy_eV": {"HSE06": 1.54, "DD-r²SCAN": 1.71, "HISS": 1.79, "r²SCAN": 1.27}, "phonon_energy_meV": {"HSE06": 29, "DD-r²SCAN": 31, "HISS": 31, "r²SCAN": 28}, "Huang_Rhys_factor": {"HSE06": 46.0, "DD-r²SCAN": 50.0, "HISS": 51.0, "r²SCAN": 38.0}}, {"charge": 1, "net_spin_μB": 0, "structure_in_HSE06": "One F lies on a 3-fold site of O, with 3 Ga at 1.90 to 2.37 Å. One O lies 0.92 Å from a 3-fold site of O, with 1 O at 1.42 Å and 1 Ga at 1.87 Å. Those two atoms are 2.52 Å apart. Of the host's other atoms, these have drawn apart: Ga–O from 1.94 to 2.64 Å.", "relaxation_energy_eV": {"HSE06": 1.8, "DD-r²SCAN": 1.88, "HISS": 1.93, "r²SCAN": 1.58}, "phonon_energy_meV": {"HSE06": 38, "DD-r²SCAN": 40, "HISS": 40, "r²SCAN": 38}, "Huang_Rhys_factor": {"HSE06": 43.0, "DD-r²SCAN": 44.0, "HISS": 45.0, "r²SCAN": 38.0}}], "electron_capture": {"reaction": "F_O–O_i(+2) + e⁻ → F_O–O_i(+1)", "centre": "attractive", "energy_released_eV": {"HSE06": 3.1, "DD-r²SCAN": 3.78, "HISS": 3.75, "r²SCAN": 2.73}, "Marcus's_barrier_eV": {"HSE06": 0.3, "DD-r²SCAN": 0.55, "HISS": 0.48, "r²SCAN": 0.3}, "emitted_light_eV": {"HSE06": 1.3, "DD-r²SCAN": 1.9, "HISS": 1.83, "r²SCAN": 1.16}, "its_width_at_0_K_eV": {"HSE06": 0.6, "DD-r²SCAN": 0.62, "HISS": 0.63, "r²SCAN": 0.56}, "absorbed_light_that_frees_the_carrier_eV": {"DD-r²SCAN": 5.49}, "doubts_on_the_cross_section": "With the coupling at F_O–O_i(+1) instead, HSE06 gives 1.4e-16 cm², though that coupling may be another orbital's. An attractive centre often captures much faster through its hydrogen-like states.", "direct_multiphonon_cross_section_at_300_K_cm²": {"HSE06": 5.6e-19, "DD-r²SCAN": 2.9e-22, "HISS": 1.3e-21, "r²SCAN": 7.6e-19}, "its_range_among_the_hybrids_in_decades": 3.3, "in_HSE06": {"coupling_eV_per_u½Å": 0.0089, "coupling_taken_at": "F_O–O_i(+2)", "Sommerfeld_factor_at_300_K": 15.0, "coefficient_at_300_K_cm³_per_s": 1.2e-11, "cross_section_cm²": {"150 K": 1.1e-19, "450 K": 2.2e-18}, "its_activation_energy_near_300_K_eV": 0.08}}, "hole_capture": {"reaction": "F_O–O_i(+1) + h⁺ → F_O–O_i(+2)", "centre": "repulsive", "energy_released_eV": {"HSE06": 1.11, "DD-r²SCAN": 1.76, "HISS": 1.64, "r²SCAN": 0.29}, "barrier_rests_on_an_extended_curve_in": "HSE06 and r²SCAN", "barrier_on_the_curves_eV": {"HSE06": 0.04, "DD-r²SCAN": 0.0, "HISS": 0.0}, "Marcus's_barrier_eV": {"HSE06": 0.05, "DD-r²SCAN": 0.0, "HISS": 0.01, "r²SCAN": 0.23}, "emitted_light_eV": {"DD-r²SCAN": 0.05}, "absorbed_light_that_frees_the_carrier_eV": {"HSE06": 2.91, "DD-r²SCAN": 3.65, "HISS": 3.56, "r²SCAN": 1.86}, "doubts_on_the_cross_section": "A point charge overstates the repulsion of so heavy or weakly screened a carrier.", "direct_multiphonon_cross_section_at_300_K_cm²": {"HSE06": 4.3e-21, "DD-r²SCAN": 2.2e-20, "HISS": 1.8e-20, "r²SCAN": 5.3e-24}, "its_range_among_the_hybrids_in_decades": 0.7, "in_HSE06": {"coupling_eV_per_u½Å": 0.0062, "coupling_taken_at": "F_O–O_i(+2)", "Sommerfeld_factor_at_300_K": 1.4e-05, "coefficient_at_300_K_cm³_per_s": 2.6e-14, "cross_section_cm²": {"150 K": 1.1e-22, "450 K": 2.5e-20}, "its_activation_energy_near_300_K_eV": 0.12}}, "agreement_between_methods": {"the_level_lies": {"in the gap's lower half": "HSE06, DD-r²SCAN, HISS and r²SCAN"}, "the_lower_barrier_on_the_curves_is": {"the hole's": "HSE06, DD-r²SCAN, HISS and r²SCAN"}, "the_electron's_capture_is": {"inverted": "HSE06, DD-r²SCAN, HISS and r²SCAN"}, "the_hole's_capture_is": {"not inverted": "HSE06, HISS and r²SCAN", "inverted": "DD-r²SCAN"}, "range_of_λ_among_the_hybrids_as_percent_of_its_mean": 10}, "atoms_in_HSE06": {"orbital_that_takes_the_carrier": "By Löwdin's projections at x = 0.5 and one k-point, which can make like atoms differ, it has 47% on O1 (mostly p) and 36% on O2 (mostly p), and 1% on the half of the atoms that is furthest from the defect.", "bonds_and_near_distances_that_change_most_Å_from_+2_to_+1": ["Ga4–O2 2.045 → 1.858", "Ga5–O2 2.122 → 1.946", "O1–O2 1.296 → 1.417", "O3–Ga6 2.063 → 1.961", "O1–Ga2 1.969 → 1.867", "Ga2–O3 2.010 → 2.075"], "columns": "atom | place at x = 0, in Å from the defect's middle | move to x = 1, in Å | moments at x = 0 and 1, in μB | Bader charges likewise", "nearest_atoms": ["F1 | 0.10 1.19 -0.04 | -0.04 0.04 0.01 | 0.00 0.00 | -0.80 -0.80", "O1 | -0.10 -1.19 0.04 | -0.30 -0.07 -0.17 | 0.50 0.00 | -0.34 -0.67", "O2 | 0.09 -2.45 0.22 | 0.15 -0.04 -0.09 | 0.40 0.00 | -0.45 -0.76", "Ga1 | 0.60 0.98 1.80 | -0.01 0.00 -0.01 | 0.00 0.00 | 2.02 2.02", "Ga2 | 0.55 -0.49 -1.69 | -0.05 -0.03 0.10 | 0.01 0.00 | 2.04 2.03", "Ga3 | 0.47 2.68 -1.41 | 0.00 -0.01 -0.01 | 0.00 0.00 | 2.07 2.07", "Ga4 | 0.73 -2.12 2.13 | -0.06 0.01 -0.23 | 0.01 0.00 | 1.99 2.01", "O3 | -1.44 -0.48 -2.01 | -0.07 0.06 -0.10 | 0.01 0.00 | -1.34 -1.34", "O4 | -2.39 -0.52 1.09 | -0.09 0.04 0.04 | 0.02 0.00 | -1.32 -1.33", "Ga5 | 0.49 -3.73 -1.42 | -0.01 0.02 0.06 | 0.00 0.00 | 2.05 2.06", "Ga6 | -1.34 1.02 -3.43 | -0.01 0.00 -0.01 | 0.00 0.00 | 2.05 2.05"]}, "curves_in_HSE06": {"columns": "x | Q in u½Å | the cell's energy in eV above its own minimum, of F_O–O_i(+2) | of F_O–O_i(+1). Brackets mark a point that the curve leaves out, as one charge's electrons are changing their state there or before it, and a dash one that wasn't obtained.", "points": ["-1.50 | -4.95 | 2.630 | (6.063)", "-1.14 | -3.75 | 1.434 | (4.710)", "-0.75 | -2.48 | 0.603 | 3.542", "-0.34 | -1.13 | 0.125 | 2.402", "0.00 | 0.00 | 0.000 | 1.506", "0.25 | 0.82 | 0.073 | 0.918", "0.50 | 1.64 | 0.306 | 0.437", "0.75 | 2.47 | 0.711 | 0.115", "1.00 | 3.29 | (1.246) | 0.000", "1.28 | 4.21 | (1.642) | 0.154", "1.55 | 5.09 | – | 0.605", "1.83 | 6.02 | – | 1.394", "2.14 | 7.03 | – | 2.579"]}, "host_crystal": {"primitive_cell_Å": ["0.0000 3.0398 0.0000", "-1.3888 0.0000 5.6410", "6.1283 -1.5199 0.0022"], "supercell_matrix": [[-2, -2, -1], [-4, 1, 0], [1, -1, -2]], "nearest_image_Å": 12.6, "means_over_directions_in_r²SCAN": {"optical_permittivity": 3.78, "static_permittivity": 11.0, "mean_longitudinal_optical_phonon_meV": 80}, "masses_of_one_band_and_valley_in_HSE06": {"electron": {"density_of_states": 0.27, "harmonic_mean": 0.27}, "hole": {"density_of_states": 3.7, "harmonic_mean": 3.6}}}, "notes_on_the_results": {"notes_with_values_in_HSE06_unless_they_name_another_method": ["In the search for starts this pair at +2 lay above its separated parts at every Fermi level, so there it isn't bound, and would last only while they can't move.", "In HSE06 the carrier changes its orbital on the defect between the minima. The curves keep to one orbital, so barriers beyond that change are less sure."]}, "run_times": ["HSE06 relaxation and search for lower electronic states in our DFT code, 3 runs (171 atoms): 23 to 33 s each on one H100.", "HSE06 in our DFT code: both charges' relaxations, the points of both curves, and the searches for lower electronic states (171 atoms): 192 s on one H100.", "HSE06 relaxation of the perfect supercell, and band edges in the primitive cell, in our DFT code (170 atoms): 19 s on one H200.", "HSE06 electron–phonon couplings with the band edges in our DFT code (171 atoms): 170 s on one H100.", "DD-r²SCAN in our DFT code: both charges' relaxations, the points of both curves, and the searches for lower electronic states (171 atoms): 274 s on one H100.", "DD-r²SCAN relaxation of the perfect supercell, and band edges in the primitive cell, in our DFT code (170 atoms): 23 s on one H200.", "HISS in our DFT code: both charges' relaxations, the points of both curves, and the searches for lower electronic states (171 atoms): 286 s on one H100.", "HISS relaxation of the perfect supercell, and band edges in the primitive cell, in our DFT code (170 atoms): 51 s on one H200.", "r²SCAN in our DFT code: both charges' relaxations, the points of both curves, and the searches for lower electronic states (171 atoms): 1,366 s on 32 vCPUs (AMD EPYC 9755).", "r²SCAN relaxation of the perfect supercell, and band edges in the primitive cell, in our DFT code (170 atoms): 30 s on 32 vCPUs (AMD EPYC)."]}